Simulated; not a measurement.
{"formula": "Rb2MgBr3Cl", "space_group": "Immm", "property": "refractive index and optical absorption", "method": {"name": "r²SCAN+rVV10 by independent particles, moved to HSE06's gap, without excitons, local fields, phonons or spin–orbit coupling", "program": "dft", "known_error": "In our tests on 54 crystals with direct gaps over 1.2 eV, it missed the refractive index measured below the gap by 3% on average, while Abbe numbers were about a quarter too high, and absorption near the edge was often only half the measured."}, "notes": ["The onsets rest on HSE06's gap, which is too narrow in such halides, and leave out excitons, which lower a real edge and so take back part of that error. In our tests on five, that gap lay from 1.5 eV under the measured edge of absorption to 0.3 above it.", "The remaining notes are on the crystal's structure and ground state.", "The gap of a halide in r²SCAN+rVV10 is typically 25 to 35% too narrow, by our tests."], "caution": "Some of these results are doubtful; see the notes after them.", "values": {"refractive_index_at_long_wavelengths": 1.69, "electronic_permittivity": 2.87, "refractive_index_at_589_nm": 1.72, "refractive_index_at_589_nm_by_polarisation": {"along a": 1.71, "along b": 1.73, "along c": 1.73}, "birefringence_at_long_wavelengths": 0.02, "birefringence_at_589_nm": 0.022, "abbe_number": 39, "onset_of_direct_absorption_at_1_per_μm_eV": 5.57, "onset_above_band_gap_eV": 0.2, "onset_of_direct_absorption_at_10_per_μm_eV": 6.45, "direct_absorption_at_589_nm_per_μm": 0, "efficiency_of_an_ideal_solar_cell_0.5_μm_thick_by_direct_absorption_percent": 0.0}, "structure": {"cell": {"a": 4.971, "b": 5.255, "c": 16.954}, "sites": [["Rb", "4i", 0, 0, 0.3586], ["Mg", "2a", 0, 0, 0], ["Br", "2d", 0.5, 0, 0.5], ["Br", "4i", 0, 0, 0.1586], ["Cl", "2b", 0, 0.5, 0.5]], "relaxed_in": "r²SCAN+rVV10", "starting_structure": "a calculated one from the Alexandria database"}, "ground_state": {"method": "r²SCAN+rVV10", "program": "dft", "energy_above_hull_meV_per_atom": 7, "magnetic_order": "none"}, "notes_on_the_results": {"notes": ["Every transition is moved up by 0.52 eV, which makes the least direct gap 5.53 eV, as in HSE06. The band gap in HSE06 is 5.37 eV, and without phonons nothing is absorbed between the two.", "The transition across r²SCAN+rVV10's least direct gap, at Γ, is allowed: its Kane energy 2|p|²/m is 4.29 eV, as a mean over polarisations (5.3 along a, 7.6 along b and 0.00 along c). That is summed over the 2 transitions within about 0.03 eV of the lowest. Another strong transition lies only 0.05 eV higher, and isn't counted.", "The polarisations' onsets lie close together: their spread, from where one reaches 1 per μm to where all do, is 0.04 eV.", "Up to 13 eV, the mean ε₂, smoothed by 0.1 eV, has peaks of 3.3 at 7.9 eV and 5.1 at 9.4 eV.", "Spin–orbit coupling, which is left out, narrows the band gap by 0.06 eV, and may move the onsets by as much."]}, "run_times": {"this_property": ["HSE06 single point with band energies (7 atoms, 32 k-points, bands at 4 k-points): 6 s on 16 vCPUs (AMD EPYC).", "r²SCAN+rVV10 single point with independent-particle optics (7 atoms, 72 k-points, 67 bands, k·p interpolation between the k-points): 30 s on 4 vCPUs (Intel Xeon).", "r²SCAN+rVV10 single point with independent-particle optics (7 atoms, 72 k-points, 1 k-point for the optics, 22 empty bands): 18 s on 4 vCPUs (Intel Xeon).", "Together these used 4.8 vCPU-minutes."]}}